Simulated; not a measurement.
{"formula": "Nb5Bi4", "space_group": "I4/m", "property": "electric field gradients and quadrupole couplings", "method": {"name": "r²SCAN", "program": "dft", "known_error": "In our tests on 74 crystals, 83 quadrupole couplings of various elements lay typically 10% from the measured ones, and within 25% four times in five, though small ones can be far off."}, "notes": ["The gradients are for atoms at rest. Vzz is the tensor's principal value of largest size. A coupling is the size of eQVzz/h, for the isotope's tabulated quadrupole moment Q (Stone, IAEA, INDC(NDS)-0833, 2021, and for Bi arXiv:2503.19488). A site's number counts its element's sites in the structure's order. The gradients are calculated with harder PAW data than usual, which can change the gradients at elements other than Bi by about a tenth.", "Spin–orbit coupling is left out, which can move the gradients at and beside Bi. In our tests it moved some heavy elements' by next to nothing, and Bi's in Bi₂Se₃ by over half."], "caution": "Some of these results are doubtful; see the notes after them.", "structure": {"cell": {"a": 10.603, "c": 3.673}, "sites": [["Nb", "2a", 0, 0, 0], ["Nb", "8h", 0.3178, 0.3798, 0], ["Bi", "8h", 0.0575, 0.2948, 0]], "relaxed_in": "r²SCAN", "starting_structure": "a calculated one from the Alexandria database"}, "values": {"sites": {"Nb1": {"Vzz_1e21_V_per_m2": -5.31, "asymmetry": 0.0, "isotope": "93Nb", "quadrupole_coupling_size_MHz": 41.1, "highest_NQR_line_MHz": 6.85}, "Nb2": {"Vzz_1e21_V_per_m2": -3.17, "asymmetry": 0.4, "isotope": "93Nb", "quadrupole_coupling_size_MHz": 24.5, "highest_NQR_line_MHz": 4.03}, "Bi": {"Vzz_1e21_V_per_m2": -36.2, "asymmetry": 0.19, "Vzz_axis": "at right angles to c", "isotope": "209Bi", "quadrupole_coupling_size_MHz": 370, "highest_NQR_line_MHz": 61.4}}}, "ground_state": {"method": "r²SCAN", "program": "dft", "energy_above_hull_meV_per_atom": 20, "magnetic_order": "none"}, "notes_on_the_results": {"notes": ["By Löwdin's projections, Bi's p orbital along the axis of Vzz holds 1.22 electrons, and the two across it 1.08 each on average. These counts move charge from anions to cations, so they compare only between sites with like neighbours, and to about 0.03 electron. In our tests an imbalance of under 0.2 electron followed the gradient poorly.", "At Nb1 and Nb2, a coarser mesh of k-points may change the gradient by up to a quarter, or by 0.04 × 10²¹ V/m² where it is small."]}, "run_times": {"this_property": ["r²SCAN single point with electric field gradients, 2 runs (9 atoms, 800 eV cutoff): 34 s (1,029 k-points) and 63 s (2,187 k-points) on 16 vCPUs (AMD EPYC).", "r²SCAN single point (9 atoms, 648 k-points): 12 s on 16 vCPUs (AMD EPYC).", "Together these used 29 vCPU-minutes."]}}